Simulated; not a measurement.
{"formula": "Y2Mg17", "space_group": "R-3m", "property": "optical response and colour of a metal", "method": {"name": "r²SCAN", "program": "dft", "known_error": "In our tests on 21 metals, its reflectance near 633 nm missed the measured one by 4 percentage points in the median, but by 19 to 28 in copper, TiN and AuAl₂, and in an earlier test by 38 in VN."}, "notes": ["The spectrum is that of independent particles, without local fields or spin–orbit coupling. The free electrons' damping isn't calculated, but taken as 0.1 eV. The transitions between bands are smeared by 0.1 eV, and their lifetimes, which would smooth peaks and dips, are left out.", "A reflectance is a flat surface's at normal incidence, and the colour is that of its mirror reflection in daylight. They and ε are means over polarisations. The film is free-standing and has that mean ε, and the sunlight is AM1.5G. The sphere is far smaller than the wavelength, and a value for a range is a mean over photon energy.", "The lowest plasmon is taken as the first energy at which ε₁ rises through zero with an ε₂ under 2, or under 5 if that zero is sharp. The strongest peak of energy loss can lie far higher. Over 8 eV ε₁ often grazes zero, so the plasmon can be many eV wide, and another zero could have counted. Its energy hasn't been tested against measurement."], "structure": {"cell": {"a": 10.183, "c": 15.167}, "sites": [["Y", "6c", 0, 0, 0.3295], ["Mg", "6c", 0, 0, 0.0992], ["Mg", "9d", 0.5, 0, 0.5], ["Mg", "18f", 0.3044, 0, 0], ["Mg", "18h", 0.1628, 0.8372, 0.4855]], "relaxed_in": "r²SCAN", "starting_structure": "a calculated one from the Alexandria database"}, "values": {"unscreened_plasma_energy_of_free_electrons_eV": 3.37, "least_unscreened_plasma_energy_over_polarisations_eV": 3.24, "polarisation_of_plasmon_and_onset": "along c", "lowest_plasmon_eV": 10.84, "interband_onset_eV": null, "reflectance_percent": {"450 nm": 79, "550 nm": 77, "633 nm": 77, "650 nm": 76}, "permittivity_at_633_nm": {"ε1": -23, "ε2": 25}, "interband_ε2": {"0.5 eV": 130, "0.75 eV": 74, "1 eV": 55, "1.25 eV": 43, "1.5 eV": 41, "2 eV": 23, "3 eV": 6.6, "5 eV": 1.3}, "plasmonic_quality_−ε1/ε2_at_633_nm": 0.94, "colour_CIELAB": {"L*": 90, "a*": 0, "b*": -1, "C*": 1}, "sunlight_absorbed_by_an_opaque_piece_percent": 25, "daylight_through_a_10_nm_film_percent": 18, "width_of_hyperbolic_range_eV": 0.0, "absorption_of_a_small_sphere_in_water_um2_per_um3": {"400 to 700 nm": 9.7, "700 to 1350 nm": 3.0}, "mean_interband_ε2_from_800_to_2500_nm": 62}, "ground_state": {"method": "r²SCAN", "program": "dft", "energy_above_hull_meV_per_atom": 14, "magnetic_order": "none"}, "notes_on_the_results": {"notes": ["The free electrons' plasma energy is 3.37 eV (3.2 across c and 3.6 along c). The plasmon is given for light polarised along c, where the crystal conducts best. With the transitions between bands, the lowest plasmon lies at 10.84 eV, where that polarisation's ε₁ rises through zero and ε₂, with the free electrons' part, is 0.08.", "For light polarised along c, the ε₂ of the transitions between bands is already over 1 at 0.3 eV, the lowest energy that is looked at, so no onset is given. A clear window, in which it stays under 1 just above the plasmon, is looked for only where the plasmon lies under 5 eV.", "The absorption of a small sphere of it in water has no strong, clear peak between 0.5 and 5 eV, but rises to 268 μm² per μm³ by 5 eV. The sphere's plasmon needs ε₁ near −3.5 and a small ε₂."]}, "run_times": {"this_property": ["r²SCAN single point with independent-particle optics (19 atoms, 175 k-points, 233 bands, k·p interpolation between the k-points): 65 s on 16 vCPUs (AMD EPYC)."]}}